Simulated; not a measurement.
{"formula": "Ho5Ir3", "space_group": "P6_3/mcm", "property": "relaxed structure and formation energy", "method": {"name": "r²SCAN", "program": "our DFT code", "known_error": "On compounds of trivalent lanthanides with 4f in the core in our tests, it missed measured volumes by 1.5% and five formation enthalpies by 0.1 eV per atom on average. Its competing phases and elements may have used any of our builds. Put on one zero, their energies agreed within 0.13 meV per atom in nine of ten, but about one magnetic run in fifty ended in another state."}, "notes": ["A learned potential took the relaxation's first steps, and DFT finished it. No distortion of lower symmetry was looked for, except any that an order of spins or orbitals brings, so the crystal may be unstable against one.", "The values with spin–orbit coupling rest on a further run, with no atom moved. All the others leave it out. The coupling's change in the states at the Fermi level is from a coarse mesh of k-points, which in our tests left it up to 0.06 per eV per atom off.", "The hull is built from a list of measured and predicted phases of these elements, in the same method. Most of those were relaxed by a learned potential and then loosely by DFT, which in a few left the potential's cell as it was.", "The states at the Fermi level are averaged over about 0.1 eV.", "A label such as Ho1 counts that element's sites, in the structure's order.", "A real form can lie above another if it is made at high pressure or temperature. DFT can also misrank two forms, as r²SCAN puts rutile above anatase, and hcp Co above bcc.", "Ho is calculated as trivalent, with its 4f electrons held in the core, so their moment and levels are left out. Its PAW file is pslibrary's, regenerated with an added f projector that was set by agreement with VASP.", "Its values with spin–orbit coupling are our DFT code's without it, plus the changes that VASP finds in r²SCAN, since our DFT code can't add it with our PAW files that hold 4f electrons in the core."], "values": {"formation_energy_eV_per_atom": -0.873, "energy_above_hull_meV_per_atom": 47, "band_gap_eV": 0.0, "states_at_fermi_level_per_eV_per_atom": 0.54, "unenhanced_sommerfeld_coefficient_mJ_per_K2_per_mol_of_atoms": 1.28, "density_g_per_cm3": 12.86, "volume_Å3_per_atom": 22.62, "magnetic_order_without_4f_moments": "none", "formation_energy_with_spin_orbit_eV_per_atom": -0.881, "band_gap_with_spin_orbit_eV": 0.0, "states_at_fermi_level_with_spin_orbit_per_eV_per_atom": 0.57, "dimensions_of_bonding": 3, "is_polar": false, "nearest_neighbours_Å": {"Ho–Ir": 2.82}, "neighbours": {"Ho1": "6 Ir at 2.98 Å and 8 Ho (2 at 3.08 and 6 at 3.44 Å)", "Ho2": "5 Ir (2 at 2.82, 1 at 2.87 and 2 at 3.25 Å) and 4 Ho at 3.44 Å", "Ir": "9 Ho at 2.82 to 3.25 Å"}, "shortest_distances_of_other_pairs_Å": {"Ir–Ir": 3.59}, "lowest_mixture_of_other_formulas": [{"formula": "Ho12Ir7", "space_group": "P2_1/c", "share_of_atoms": 0.891, "formation_energy_eV_per_atom": -0.888, "structure_is_by_analogy": true}, {"formula": "Ho4Ir3", "space_group": "R-3m", "share_of_atoms": 0.109, "formation_energy_eV_per_atom": -0.953, "structure_is_from": "Alexandria"}], "energy_above_that_mixture_meV_per_atom": 22}, "structure": {"cell": {"a": 8.235, "c": 6.161}, "sites": [["Ho", "4d", "1/3", "2/3", 0], ["Ho", "6g", 0.2631, 0, 0.25], ["Ir", "6g", 0.6122, 0, 0.25]], "relaxed_in": "r²SCAN", "before_relaxation": {"source": "a calculated one from the Materials Project", "space_group": "P6_3/mcm", "cell": {"a": 8.281, "c": 6.188}, "sites": [["Ho", "4d", "1/3", "2/3", 0], ["Ho", "6g", 0.2593, 0, 0.25], ["Ir", "6g", 0.6096, 0, 0.25]]}}, "notes_on_the_results": {"notes": ["The formation energy is relative to hcp Ho (with weak ferromagnetic 5d moments in r²SCAN; another order or stacking of that metal may lie slightly lower) and fcc Ir.", "The crystal lies 47 meV per atom above another structure of this formula, one from the Materials Project in space group P4/ncc. That structure has a formation energy of −0.920 eV per atom and 22.9 Å³ per atom, and is listed with 32 atoms in its primitive cell. On its own mesh of k-points, that structure's gap is zero in r²SCAN. The Materials Project or the COD lists a sample in that space group.", "The relaxed crystal is itself among the listed phases, one from the Materials Project, and the Materials Project or the COD lists a sample in its space group.", "Formation energies here have false steps from one lanthanide to the next. The energy above the hull mostly cancels these steps. These calculations overstate the lanthanides' contraction.", "No lower state came from starting with parallel spins.", "In r²SCAN the crystal came out without moments, but a metal with much Ho can have a lower state with weak 5d moments, as the element has. Its formation energy, and any height above the hull, would then be slightly too high."]}, "run_times": {"relaxation_and_ground_state": ["The learned potential PET-OMat, first guess at the structure, which DFT may not use (16 atoms): 8 s on 4 vCPUs (Intel Xeon).", "Our DFT code, r²SCAN single point, 5 runs (16 atoms): from 18 s (150 k-points, light settings) to 41 s (288 k-points) on 4 vCPUs, summing to 2.5 min.", "Our DFT code, r²SCAN relaxation (16 atoms, 150 k-points, 5 steps): 43 s on 4 vCPUs (Intel Xeon 6975P-C).", "Our DFT code, r²SCAN single point with band energies (16 atoms, 175 k-points, bands at 78 k-points): 35 s on 4 vCPUs (AMD EPYC 9R45)."]}}